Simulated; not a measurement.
{"formula": "C13H18O2", "space_group": "P-1", "property": "relaxed structure and formation energy", "method": {"name": "r²SCAN+rVV10", "program": "dft", "known_error": "On molecular and organic crystals with hydrogen in our tests, none with a Hubbard U, it put 14 formation energies 0.1 eV per atom below their measured enthalpies, and made volumes 5% too small, on average. Its competing phases and elements may have used any of our builds. Put on one zero, their energies agreed within 0.13 meV per atom in nine of ten, but about one magnetic run in fifty ended in another state."}, "notes": ["The hull is built from a list of measured and predicted phases of these elements, in the same method. Most of those were relaxed by a learned potential and then loosely by DFT, which in a few left the potential's cell as it was.", "The formation energy leaves out zero-point energy, which matters with so much hydrogen.", "The cohesive energy is relative to free atoms, and not to free molecules.", "An organic compound can lie far above the hull and still keep, since its bonds change only over high barriers.", "The groups are judged by their atoms' distances, and leave out bonds to metals.", "A label such as C1 counts that element's sites, in the structure's order.", "The formation energy is relative to graphite, H₂ molecules and O₂ molecules.", "Our list of phases has no other structure of this formula, so none was compared.", "In a crystal of molecules, the gap in r²SCAN+rVV10 was typically 35 to 45% narrower than by G₀W₀ in our tests."], "values": {"formation_energy_eV_per_atom": -0.208, "energy_above_hull_meV_per_atom": 122, "cohesive_energy_eV_per_atom": 4.69, "band_gap_eV": 4.78, "gap_is_direct": true, "least_direct_gap_eV": 4.78, "density_g_per_cm3": 1.33, "volume_Å3_per_atom": 7.83, "magnetic_order": "none", "covalent_groups_of_non_metals_per_formula_unit": {"C13H18O2": 1}, "dimensions_of_bonding": 0, "is_polar": false, "nearest_neighbours_Å": {"C–H": 1.08, "C–O": 1.22, "C–C": 1.33}, "neighbours": {"C1 and C10": "1 H at 1.10 Å and 3 C at 1.51 to 1.54 Å", "C2, C4, C7, C8, C9, C12 and C13": "2 H at 1.09 to 1.10 Å (106 to 108° apart) and 2 C at 1.51 to 1.54 Å (C–C–C 103 to 117°)", "C3": "2 O at 1.22 and 1.34 Å (118° apart) and 1 C at 1.51 Å", "C5": "1 O at 1.48 Å and 3 C (1 at 1.51 and 2 at 1.53 Å)", "C6": "3 C (1 at 1.33, 1 at 1.51 and 1 at 1.52 Å)", "C11": "2 H at 1.08 and 1.09 Å (117° apart) and 1 C at 1.33 Å", "H1, H2, H3, H4, H5, H6, H7, H8, H9, H10, H11, H12, H13, H14, H15, H16, H17 and H18": "1 C at 1.08 to 1.10 Å", "O1": "2 C at 1.34 and 1.48 Å (122° apart)", "O2": "1 C at 1.22 Å"}, "lowest_mixture_of_other_formulas": [{"formula": "CH4", "space_group": "I-43m", "share_of_atoms": 0.53, "formation_energy_eV_per_atom": -0.258, "structure_is_from": "the Materials Project"}, {"formula": "C", "share_of_atoms": 0.288}, {"formula": "H2O", "space_group": "R-3", "share_of_atoms": 0.182, "formation_energy_eV_per_atom": -1.067, "structure_is_from": "the Materials Project"}], "energy_above_that_mixture_meV_per_atom": 122}, "structure": {"cell": {"a": 6.549, "b": 7.253, "c": 10.939, "alpha": 94.86, "beta": 93.07, "gamma": 92.01}, "sites": [["C", "2i", 0.0229, 0.3095, 0.1449], ["C", "2i", 0.0256, 0.0028, 0.2055], ["C", "2i", 0.032, 0.2284, 0.4699], ["C", "2i", 0.061, 0.5161, 0.174], ["C", "2i", 0.0998, 0.1999, 0.2502], ["C", "2i", 0.1836, 0.9707, 0.8549], ["C", "2i", 0.1955, 0.77, 0.8843], ["C", "2i", 0.2526, 0.194, 0.5034], ["C", "2i", 0.2909, 0.5553, 0.2011], ["C", "2i", 0.3248, 0.2378, 0.2852], ["C", "2i", 0.3318, 0.1018, 0.8744], ["C", "2i", 0.3739, 0.447, 0.3057], ["C", "2i", 0.3857, 0.1369, 0.3974], ["H", "2i", 0.0217, 0.4359, 0.7457], ["H", "2i", 0.0051, 0.5916, 0.0973], ["H", "2i", 0.0242, 0.9078, 0.2777], ["H", "2i", 0.1156, 0.264, 0.0679], ["H", "2i", 0.129, 0.9494, 0.1362], ["H", "2i", 0.2511, 0.7553, 0.9788], ["H", "2i", 0.2542, 0.0942, 0.5727], ["H", "2i", 0.3005, 0.6976, 0.8241], ["H", "2i", 0.3103, 0.2404, 0.8468], ["H", "2i", 0.3233, 0.7031, 0.2252], ["H", "2i", 0.3104, 0.5041, 0.3907], ["H", "2i", 0.311, 0.3254, 0.5517], ["H", "2i", 0.3711, 0.5172, 0.1174], ["H", "2i", 0.367, -0.0127, 0.3746], ["H", "2i", 0.4068, 0.1807, 0.2067], ["H", "2i", 0.4796, 0.0753, 0.9175], ["H", "2i", 0.4532, 0.8319, 0.5744], ["H", "2i", 0.4595, 0.5321, 0.6816], ["O", "2i", 0.026, 0.7436, 0.646], ["O", "2i", 0.0957, 0.7572, 0.4535]], "relaxed_in": "r²SCAN+rVV10", "before_relaxation": {"source": "a measured one from the Crystallography Open Database", "space_group": "P-1", "cell": {"a": 6.706, "b": 7.429, "c": 11.243, "alpha": 95.33, "beta": 93.48, "gamma": 92.82}, "sites": [["C", "2i", 0.022, 0.3038, 0.1494], ["C", "2i", 0.0253, 0.0084, 0.2105], ["C", "2i", 0.0384, 0.2338, 0.4653], ["C", "2i", 0.0601, 0.5061, 0.1752], ["C", "2i", 0.0995, 0.2012, 0.2514], ["C", "2i", 0.1781, 0.9716, 0.8501], ["C", "2i", 0.1903, 0.7775, 0.8787], ["C", "2i", 0.2529, 0.2011, 0.4971], ["C", "2i", 0.2837, 0.5475, 0.2005], ["C", "2i", 0.3195, 0.2425, 0.2853], ["C", "2i", 0.3198, 0.1005, 0.8715], ["C", "2i", 0.3668, 0.4464, 0.3024], ["C", "2i", 0.3808, 0.1471, 0.394], ["H", "2i", 0.0108, 0.4503, 0.7562], ["H", "2i", 0.0124, 0.5664, 0.1069], ["H", "2i", 0.0153, 0.9369, 0.278], ["H", "2i", 0.0981, 0.2668, 0.0804], ["H", "2i", 0.1137, 0.9514, 0.155], ["H", "2i", 0.2322, 0.7717, 0.9624], ["H", "2i", 0.256, 0.1066, 0.5512], ["H", "2i", 0.2837, 0.7145, 0.8294], ["H", "2i", 0.2986, 0.2155, 0.8487], ["H", "2i", 0.3091, 0.6767, 0.221], ["H", "2i", 0.3129, 0.4946, 0.3762], ["H", "2i", 0.3145, 0.3105, 0.5409], ["H", "2i", 0.3521, 0.5135, 0.1289], ["H", "2i", 0.3658, 0.0171, 0.3739], ["H", "2i", 0.3942, 0.193, 0.2186], ["H", "2i", 0.4415, 0.0769, 0.9095], ["H", "2i", 0.4795, 0.8214, 0.5821], ["H", "2i", 0.4891, 0.531, 0.6889], ["O", "2i", 0.0189, 0.7412, 0.647], ["O", "2i", 0.0833, 0.7535, 0.4609]]}}, "measured": ["Measured at 293 K: a = 6.706 Å, b = 7.429 Å, c = 11.243 Å, α = 95.33°, β = 93.48° and γ = 92.82° (Mostinski et al., The Journal of organic chemistry, 2015; COD 4036256). The relaxed volume is 7.1% smaller. In the measured cell, the relaxed fractional coordinates put every atom but H within 0.13 Å of its measured place, and every H within 0.27 Å. A measured place of H is often rough, above all where it was found with X-rays, which hardly see H and put it too near the atom that it is bonded to."], "notes_on_the_results": {"notes": ["DFT reaches this structure both by itself and after a learned potential has taken the relaxation's first steps. No distortion of lower symmetry was looked for, except any that an order of spins or orbitals brings, so the crystal may be unstable against one.", "Its volume ends 7% smaller than in the measured structure from which it began. The calculation leaves out thermal and zero-point expansion.", "The strongest bonds, judged by their lengths, form separate C₁₃H₁₈O₂ groups, and the shortest contact between those is H–H at 2.14 Å. Between atoms other than H it is C–O at 3.29 Å.", "No moments survive from a start with parallel spins.", "The band gap is direct, at the zone-boundary point k = (0.5, 0, −0.5). Here k is in the reciprocal axes of the conventional cell."]}, "run_times": {"relaxation_and_ground_state": ["The learned potential PET-MAD, first guess at the structure, which DFT may not use (66 atoms): 22 s on 4 vCPUs (Intel Xeon).", "r²SCAN+rVV10 single point, 2 runs (66 atoms, 18 k-points, spin-polarised): 11 to 13 s each on 16 vCPUs (AMD EPYC).", "r²SCAN+rVV10 relaxation, 3 runs (66 atoms): from 18 s (12 k-points, 10 steps) to 37 s (18 k-points, 13 steps) on 16 vCPUs (AMD EPYC), summing to 76 s.", "r²SCAN+rVV10 single point with band energies, 2 runs (66 atoms, 24 k-points): 16 s (bands at 47 k-points) and 30 s (bands at 80 k-points) on 16 vCPUs (AMD EPYC).", "Together these used 40 vCPU-minutes."]}}